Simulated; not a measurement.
{"film": "amorphous In–Zn oxide (In:Zn = 1:5)", "defect": "an oxygen vacancy", "method": "Plane-wave PAW DFT in VASP 6.6.1, with the potentials In_d, Ga_d_GW, Zn, O and H, at 450 eV, in a periodic amorphous cell of about 72 metal atoms, made self-consistent at the one k-point (¼, ¼, ¼). Each run begins with a rough one in PBEsol, which in a charged cell gives a BRMIX warning, as it starts from neutral atoms. Every run is a single point at a structure that r²SCAN relaxed in our DFT code, in a cell that a learned potential had quenched. A defect's structure is a minimum from a search about one site. It needn't be the lowest there, nor its charge the stable one. The cell has one defect for about 100 O, and a uniform background cancels any charge. Its O are matched to the perfect film's by the least movement, which also names any vacant site, and a distance from the defect is from the nearest of that site and its H. r²SCAN and LAK are meta-GGAs, and HSE06 is a screened hybrid. A shift is a core electron's binding energy, as XPS sees it, less its element's mean in the perfect cell. An initial-state shift has no hole, and is that of the depth of r²SCAN's 1s level, for the metals too. A shift with the hole comes from the cost in total energy of taking an electron from one atom's O 1s, In 3d, Ga 2p or Zn 2p shell and out of the cell, while the valence electrons relax, without spin, and the atoms and the other core electrons are held. That cost less the 1s level's depth is set against its mean over eight O, or two atoms of that metal, drawn at random from the perfect cell, and the difference is added to the initial-state shift. A defect's cell is aligned with the perfect one on the levels of the half of the atoms that lie furthest from the defect. The atoms described are any hydroxyl's O, the nearest metal to any H on metal and, where electrons are trapped, the nearby metal or pair of metals whose spheres gain most s electrons in r²SCAN. Beside an H, those must also match the metals that hold the electrons in our DFT code. If that leaves no O or no metal, the most changed one is added, which is that within 4 Å whose 1s level the defect moves most, up or down. In, Ga and Zn count as bonded to O within 2.65, 2.35 and 2.5 Å, and to H within 2.45, 2.2 and 2.25, and H to O within 1.3.", "film's_making": "The film is modelled by 6 cubic, periodic and stoichiometric cells of 150 atoms, with no surface and no hydrogen of their own. A learned potential cooled each from a melt, at 30 K/ps from 1,900 to 700 K, at no pressure. Most compositions were cooled more slowly, but those like this one then tend to crystallise. 2 more of this film's cells were dropped for beginning to crystallise. r²SCAN relaxed the cells to zero pressure, though a cube keeps a shear stress of about 1 GPa, and aged them: it put a vacancy (neutral, and +2) or a proton at each O, or a hydride beside each metal atom, relaxed, undid that and relaxed again, and kept any form that was over 0.04 eV lower with no O–O or metal–metal bond. A wider search can still find lower ones. A sputtered or ALD film isn't made so, and its structure may differ.", "known_errors": "An initial-state shift can have the wrong sign beside a defect: in our first 450 or so defects, r²SCAN's hole added 0.4 to 1.0 eV at a hydroxyl, and took 0.3 to 1.0 eV from a metal with trapped electrons, 0.2 ± 0.1 from a hydride's metal and 0.1 ± 0.2 from an O beside a vacancy. Beside a charged defect that was alone, with no free carriers, the shifts would be roughly 0.2 eV higher for each positive charge and lower for each negative one, which can be 100% of them, and that isn't added. The few drawn atoms leave the zero of the shifts with a hole unsure by about 0.04 eV, or 8% of a shift of 0.5 eV. In five defects' cells, a cutoff of 600 eV or four k-points moved r²SCAN's shifts by at most 0.01 eV, or 2% of their mean size. Between gases, such shifts were within about 5% of those of PySCF with all electrons, though each metal had only two or three gases. No larger cell was tried, and no second code has repeated a film.", "lab_check": "Against hydroxyls' measured O 1s shifts in eight crystalline hydroxides and oxyhydroxides, r²SCAN's were 14% (0.16 eV) off on average, mostly too small, which passes our bar of 25%. LAK's and HSE06's were 12% off. In amorphous InGaZnO₄, ZnGa₂O₄ and ZnAl₂O₄, seven separations of O 1s from a metal's line, less the same in that metal's own oxide, were 92% (0.23 eV) off in r²SCAN, which misses that bar, though the sources themselves scatter by 0.1 to 0.3 eV. The shifts of metal–metal bonds in GaSe and InSe had the right sign and were 33% too small, but are too few for a test. No shift at a vacancy or a hydride was checked.", "series": "XPS shifts: oxygen vacancies in amorphous In–Zn oxide (In:Zn = 1:5)", "cell": {"name": "cell 5, site 147", "atoms_with_no_defect": "In12 Zn60 O78", "side_Å": 12.18, "film's_density_g/cm³": 5.92}, "charge": "+2", "metals_about_the_vacant_site_in_the_perfect_film": "In2Zn2", "atoms_within_4_Å_of_the_defect_or_described_below,_by_their_numbers_in_this_cell,_xyz_in_Å": "the vacant site: 0.00 0.00 0.00; O 85: 1.29 1.53 0.35; O 120: 0.49 -1.00 2.07; In 3: 1.88 -1.40 0.61; In 11: -1.55 -0.82 1.76; Zn 57: -0.68 0.33 -2.53; Zn 70: -0.33 2.61 -0.20; O 112: -0.58 2.19 -2.03; O 91: -1.89 -2.43 0.35; O 141: 1.15 -2.78 -0.80; O 86: 0.97 -0.51 -2.94; O 105: -2.86 0.63 1.14; O 77: -2.54 0.04 -2.00; O 123: 3.26 -0.63 -0.68; Zn 38: 1.00 2.56 2.00; In 0: 3.04 1.58 -0.76; Zn 43: -2.67 -1.81 -1.46; O 146: -0.95 3.01 1.70; Zn 39: -3.43 1.12 -0.63; Zn 65: 0.60 0.08 3.72; Zn 24: 0.65 -2.45 -2.85; In 1: -0.53 -3.87 -0.38; O 143: -1.39 0.42 3.69", "atoms": [{"line": "O 1s of atom 120", "is": "the most changed O within 4 Å", "neighbours_(and_how_many_O_each_metal_has)": "Zn at 1.98 Å (4 O), In at 2.05 Å (4 O), In at 2.07 Å (5 O)", "from_the_defect_Å": 2.35, "in_the_perfect_film": "Zn at 1.96 Å (4 O), In at 2.13 Å (5 O), In at 2.20 Å (6 O), Zn at 2.23 Å (5 O)", "moved_from_there_Å": 0.43, "initial-state_shift_in_r²SCAN_eV": 0.46, "of_which_the_change_from_the_perfect_film_eV": 0.38, "shift_with_the_hole_eV": {"r²SCAN": 0.35, "LAK": 0.4, "HSE06": 0.45}}, {"line": "Zn 2p of atom 57", "is": "the most changed metal within 4 Å", "neighbours": "O at 1.90, 1.92, 1.95 and 2.33 Å; nearest metal Zn at 2.81 Å", "from_the_defect_Å": 2.64, "in_the_perfect_film": "O at 1.93, 1.97, 2.00 and 2.01 Å; nearest metal Zn at 2.77 Å", "moved_from_there_Å": 0.66, "initial-state_shift_in_r²SCAN_eV": 0.44, "of_which_the_change_from_the_perfect_film_eV": 0.62, "shift_with_the_hole_eV": {"r²SCAN": 0.4, "LAK": 0.41, "HSE06": 0.42}}], "other_atoms_within_4_Å": {"columns": "the atom (and its neighbours), its distance from the defect in Å, its initial-state shift in r²SCAN, and the change in that from the perfect film, in eV", "rows": ["O 85 (InZn2, was In2Zn2) 2.03 -0.13 0.04", "In 3 (4 O, was 5 O) 2.42 0.50 0.30", "In 11 (5 O, was 6 O) 2.49 0.34 0.12", "Zn 70 (4 O) 2.64 0.26 0.28", "O 112 (InZn3) 3.04 0.08 0.30", "O 91 (In2Zn2) 3.10 0.69 0.03", "O 141 (In3Zn) 3.11 0.32 -0.01", "O 86 (Zn4) 3.14 0.10 0.07", "O 105 (In2Zn) 3.15 -0.24 0.23", "O 77 (Zn4) 3.23 0.43 0.12", "O 123 (In2Zn2) 3.39 0.24 0.08", "Zn 38 (4 O) 3.40 0.04 -0.05", "In 0 (5 O) 3.51 0.15 -0.10", "Zn 43 (4 O) 3.54 0.17 -0.05", "O 146 (InZn4) 3.58 0.01 -0.01", "Zn 39 (4 O) 3.66 -0.17 0.02", "Zn 65 (4 O) 3.77 0.09 0.13", "Zn 24 (4 O) 3.82 -0.19 -0.04", "In 1 (4 O) 3.93 0.46 -0.05", "O 143 (In2Zn3) 3.96 0.30 -0.02"]}, "initial-state_shifts_in_r²SCAN_of_the_cell's_77_O": {"mean_change_from_the_perfect_film_of_the_11_within_4_Å_eV": 0.11, "greatest_eV": {"here": 0.81, "at_the_same_sites_in_the_perfect_film": 0.9}, "number_over_+0.8_eV": {"here": 1, "at_the_same_sites_in_the_perfect_film": 1}}, "rough_addition_to_the_shifts_beside_the_defect_if_it_were_alone,_with_no_background_or_free_carriers,_as_a_point_charge_in_the_film's_calculated_static_permittivity_eV": 0.46, "mean_seconds_for_one_hole_on_16_vCPUs,_with_the_last_two_starting_from_r²SCAN's_orbitals": {"the start in PBEsol": 184, "r²SCAN": 286, "LAK": 406, "HSE06": 1824}, "run_times": ["r²SCAN ground state, with core levels and field gradients, in VASP, 2 runs (149 to 150 atoms): 380 to 396 s each on 16 vCPUs (AMD EPYC, Intel Xeon).", "single points with a core hole in r²SCAN, then LAK, then HSE06, in VASP, 2 runs (149 atoms): 2,650 to 2,753 s each on 16 vCPUs (AMD EPYC).", "LAK ground state, with core levels and field gradients, in VASP (149 atoms): 348 s on 16 vCPUs (Intel Xeon).", "HSE06 ground state, with core levels and field gradients, in VASP (149 atoms): 2,256 s on 16 vCPUs (AMD EPYC)."]}